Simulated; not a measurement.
{"formula": "HfPdGe", "space_group": "P-62m", "property": "relaxed structure and formation energy", "method": {"name": "r²SCAN", "program": "dft", "known_error": "On alloys and other crystals with few anions or none in our tests, it missed measured formation enthalpies by 0.05 eV per atom and volumes by 1.5% on average. Its competing phases and elements may have used any of our builds. Put on one zero, their energies agreed within 0.13 meV per atom in nine of ten, but about one magnetic run in fifty ended in another state."}, "notes": ["A learned potential took the relaxation's first steps, and DFT finished it. No distortion of lower symmetry was looked for, except any that an order of spins or orbitals brings, so the crystal may be unstable against one.", "The values with spin–orbit coupling rest on a further run, with no atom moved. All the others leave it out.", "The hull is built from a list of measured and predicted phases of these elements, in the same method. Most of those were relaxed by a learned potential and then loosely by DFT, which in a few left the potential's cell as it was.", "In our tests the cohesive energies of 22 transition metals missed by 0.4 eV per atom on average, and a compound carries its elements' errors in proportion.", "The states at the Fermi level are averaged over about 0.1 eV.", "A label such as Ge1 counts that element's sites, in the structure's order.", "The formation energy is relative to hcp Hf, fcc Pd (ferromagnetic in r²SCAN, unlike the real metal; the moments lower that metal by about 10 meV per Pd atom) and diamond Ge."], "caution": "Some of these results are doubtful; see the notes after them.", "structure": {"cell": {"a": 6.759, "c": 3.832}, "sites": [["Hf", "3f", 0.4116, 0, 0], ["Pd", "3g", 0.7404, 0, 0.5], ["Ge", "1a", 0, 0, 0], ["Ge", "2d", "1/3", "2/3", 0.5]], "relaxed_in": "r²SCAN", "before_relaxation": {"source": "a calculated one from the Alexandria database", "space_group": "P-62m", "cell": {"a": 6.811, "c": 3.84}, "sites": [["Hf", "3f", 0.4117, 0, 0], ["Pd", "3g", 0.7403, 0, 0.5], ["Ge", "1a", 0, 0, 0], ["Ge", "2d", "1/3", "2/3", 0.5]]}}, "values": {"formation_energy_eV_per_atom": -0.822, "energy_above_hull_meV_per_atom": 37, "cohesive_energy_eV_per_atom": 5.6, "band_gap_eV": 0.0, "states_at_fermi_level_per_eV_per_atom": 0.24, "unenhanced_sommerfeld_coefficient_mJ_per_K2_per_mol_of_atoms": 0.58, "density_g_per_cm3": 11.75, "volume_Å3_per_atom": 16.85, "magnetic_order": "none", "formation_energy_with_spin_orbit_eV_per_atom": -0.819, "band_gap_with_spin_orbit_eV": 0.0, "states_at_fermi_level_with_spin_orbit_per_eV_per_atom": 0.25, "dimensions_of_bonding": 3, "is_polar": false, "nearest_neighbours_Å": {"Pd–Ge": 2.54, "Hf–Ge": 2.78}, "neighbours": {"Hf": "5 Ge (1 at 2.78 and 4 at 2.80 Å), 6 Pd (2 at 2.93 and 4 at 3.10 Å) and 4 Hf at 3.53 Å", "Pd": "4 Ge (2 at 2.54 and 2 at 2.60 Å), 6 Hf (2 at 2.93 and 4 at 3.10 Å) and 2 Pd at 3.04 Å", "Ge1": "6 Pd at 2.60 Å and 3 Hf at 2.78 Å", "Ge2": "3 Pd at 2.54 Å and 6 Hf at 2.80 Å"}, "shortest_distances_of_other_pairs_Å": {"Ge–Ge": 3.83}, "lowest_mixture_of_other_formulas": [{"formula": "Hf3Pd4Ge4", "space_group": "Immm", "share_of_atoms": 0.642, "formation_energy_eV_per_atom": -0.692, "structure_is_by_analogy": true}, {"formula": "Hf5Ge4", "space_group": "Pnma", "share_of_atoms": 0.225, "formation_energy_eV_per_atom": -0.763, "structure_is_from": "the Materials Project"}, {"formula": "HfPd3", "space_group": "P6_3/mmc", "share_of_atoms": 0.133, "formation_energy_eV_per_atom": -0.881, "structure_is_from": "the Materials Project"}], "energy_above_that_mixture_meV_per_atom": -89}, "notes_on_the_results": {"notes": ["The crystal lies 37 meV per atom above another structure of this formula, one built by analogy with a form of HfPtGe, in space group Pnma. That structure has a formation energy of −0.859 eV per atom and 16.8 Å³ per atom, and is listed with 12 atoms in its primitive cell. On its own mesh of k-points, that structure's gap is zero in r²SCAN.", "Another structure of this formula, one from the Materials Project in space group P2_1/m, lies 34 meV per atom below the crystal.", "No lower state came from starting with parallel spins.", "It has no gap, as the valence and conduction bands overlap, by at least 0.51 eV.", "With spin–orbit coupling it has no gap, as the valence and conduction bands overlap by at least 0.48 eV. Without it there is none, as they overlap by at least 0.51 eV. The two overlaps come from different k-points, so a change in them needn't all be the coupling's."]}, "run_times": {"relaxation_and_ground_state": ["The learned potential PET-MAD, first guess at the structure, which DFT may not use (9 atoms): 12 s on 4 vCPUs (AMD EPYC).", "r²SCAN single point, 5 runs (9 atoms): from 9 s (243 k-points, light settings) to 21 s (832 k-points) on 4 vCPUs (AMD EPYC), summing to 75 s.", "r²SCAN relaxation (9 atoms, 360 k-points, 6 steps): 39 s on 4 vCPUs (Intel Xeon).", "r²SCAN single point with band energies, 2 runs (9 atoms, 360 k-points): 28 s (bands at 144 k-points) and 78 s (bands at 400 k-points) on 16 vCPUs (Intel Xeon).", "r²SCAN single point with band energies, 2 runs (9 atoms, 360 k-points): 15 s (bands at 12 k-points) and 18 s (bands at 6 k-points) on 4 vCPUs.", "r²SCAN single point with density of states (9 atoms, 200 k-points, 1,600-point k-mesh for the density of states): 21 s on 4 vCPUs (AMD EPYC).", "r²SCAN+SOC single point with density of states (9 atoms, 200 k-points, 1,600-point k-mesh for the density of states): 67 s on 16 vCPUs (Intel Xeon).", "r²SCAN+SOC single point with band energies (9 atoms, 200 k-points, bands at 11 k-points): 24 s on 16 vCPUs (Intel Xeon).", "Together these used 65 vCPU-minutes."]}}